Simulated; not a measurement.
{"formula": "AcScUO6", "space_group": "P-31c", "property": "band gap", "method": {"name": "HSE06, without phonons or spin–orbit coupling, but for the values that name the coupling", "program": "dft", "known_error": "In our three tests on gaps that end in an empty f level, HSE06 without spin–orbit coupling lay 0 to 1.1 eV above the measured optical gap."}, "notes": ["The change that spin–orbit coupling makes to the gap is from HSE06 made self-consistent with it."], "values": {"band_gap_eV": 3.97, "gap_type": "direct", "valence_top_at": "Γ", "conduction_bottom_at": "Γ", "least_direct_gap_eV": 3.97, "band_gap_with_spin_orbit_eV": 3.74, "least_direct_gap_with_spin_orbit_eV": 3.74}, "structure": {"cell": {"a": 5.606, "c": 10.471}, "sites": [["Sc", "2c", "1/3", "2/3", 0.25], ["Ac", "2b", 0, 0, 0], ["U", "2d", "2/3", "1/3", 0.25], ["O", "12i", 0.004, 0.3694, 0.6443]], "relaxed_in": "r²SCAN", "starting_structure": "a calculated one from the Alexandria database"}, "ground_state": {"method": "r²SCAN", "program": "dft", "energy_above_hull_meV_per_atom": 0, "band_gap_eV": 2.38, "band_gap_with_spin_orbit_eV": 2.15, "magnetic_order": "none"}, "run_times": {"this_property": ["HSE06 single point with band energies (18 atoms, 48 k-points, bands at 3 k-points): 3.3 min on 32 vCPUs (Intel Xeon).", "HSE06 single point with band energies (18 atoms, 18 k-points, bands at 1 k-point): 65 s on 16 vCPUs (AMD EPYC).", "HSE06+SOC single point with band energies (18 atoms, 18 k-points, bands at 1 k-point): 7.2 min on 32 vCPUs (Intel Xeon).", "Together these used 5.9 vCPU-hours."]}}